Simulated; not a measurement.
{"formula": "Ti3VFe8", "space_group": "R3m", "property": "magnetocrystalline anisotropy and orbital moments", "method": {"name": "r²SCAN with spin–orbit coupling, in the projected form, by second variation, summed by tetrahedra, without the spins' canting", "program": "dft", "known_error": "On 20 ferromagnetic metals in our tests, given their measured structures and orders, it had the measured easy direction for 16 and the anisotropy constant within a factor of two for 10, but another order can reverse its sign. r²SCAN has no unique form for spins that can tilt. On 60 random magnets with small cells, in the DFT code but with smearing, older PAW data and coarser k-meshes, the spin–orbit part in its multicollinear form, which we trust less, differed from the projected form's by a median of 21%, and had the other sign for 6."}, "notes": ["In the calculated order, spins are parallel out to 2.42 Å, and opposed in all of the Fe3–V pairs at 2.81 Å and in all of the Fe4–V pairs at 2.82 Å. An element's sites are numbered as they come in the structure. The real crystal's pattern can be another.", "The anisotropy field is 2K/M, the magnetic hardness is √(K/μ₀M²), and the bound on the energy product is for a coercivity as large as that field.", "The anisotropy is for 0 K, and includes the dipolar energy. We haven't tested the orbital moments against measurements.", "The remaining notes are on the crystal's structure and ground state.", "r²SCAN puts the magnetic metals Cr, Fe and Co too low in energy beside many of their compounds, so one that has been made can seem unstable, most of all where that element is among its competing phases.", "r²SCAN can give a metal moments that are too large, or that the real one lacks, and can choose the wrong order."], "values": {"anisotropy_constant_MJ_per_m3": 0.2, "anisotropy_energy_meV_per_magnetic_atom": 0.022, "easy_axis": "c", "direction_is_clear_of_the_k_point_error": true, "anisotropy_field_T": 0.53, "magnetic_hardness_parameter": 0.53, "bound_on_the_energy_product_kJ_per_m3": 173, "spin_magnetisation_T": 0.93, "orbital_moments_μB": {"spins along c": {"Ti1": -0.034, "Ti2": -0.017, "Ti3": -0.02, "V": -0.057, "Fe1": 0.053, "Fe2": 0.037, "Fe3": 0.045, "Fe4": 0.048}, "spins along a": {"Ti1": -0.03, "Ti2": -0.02, "Ti3": -0.021, "V": -0.053, "Fe1": 0.053, "Fe2": 0.043, "Fe3": 0.044, "Fe4": 0.047}}}, "structure": {"cell": {"a": 4.812, "c": 23.537}, "sites": [["Ti", "3a", 0, 0, 0], ["Ti", "3a", 0, 0, 0.1253], ["Ti", "3a", 0, 0, 0.501], ["V", "3a", 0, 0, 0.6258], ["Fe", "3a", 0, 0, 0.3129], ["Fe", "3a", 0, 0, 0.8134], ["Fe", "9b", 0.1664, 0.8336, 0.3961], ["Fe", "9b", 0.167, 0.833, 0.8969]], "relaxed_in": "r²SCAN", "starting_structure": "a guess, made by putting other elements into a structure that a learned potential had relaxed, and scaling its cell"}, "ground_state": {"method": "r²SCAN", "program": "dft", "energy_above_hull_meV_per_atom": 47, "magnetic_order": "ferrimagnetic"}, "notes_on_the_results": {"notes": ["Spin–orbit coupling is added to the collinear state by second variation. In r²SCAN the spin moments within atomic spheres are Ti1 −0.98, Ti2 −1.01, Ti3 −0.99, V −2.16, Fe1 2.41, Fe2 2.51, Fe3 2.48, Fe4 2.47 μB. The magnetic atoms are taken to be those of V, Fe1, Fe2, Fe3 and Fe4.", "The easy axis is c. Spins at right angles to it, along a, cost 0.0215 meV per magnetic atom more, so K = 0.197 MJ/m³, to within about 0.056 from the k-points and how they are summed.", "In meV per magnetic atom, the energy along a less that along c is made of +0.0100 from spin–orbit coupling in second variation with smearing, +0.0121 from removing the smearing and −0.0006 from the dipolar fields between the atoms (without a sample's shape). Half the change in each element's spin–orbit energy is Ti −0.0010, V +0.0037, Fe +0.0071. That splits what two elements cause together equally between them, and would add up to the first part if second order were exact. The shares leave out what removing the smearing adds, so they are at best a rough guide to which element causes the anisotropy.", "Orbital moments are means over a site's atoms, projected on orthogonalised (Löwdin) atomic orbitals, in second variation, and positive where parallel to the atom's spin.", "The dipolar part is summed over the spin density of the run without spin–orbit coupling. It leaves out each atom's field on itself, taking an atom to be all the points that lie nearest to it.", "In its projected form, r²SCAN sees the spin density only along the direction that is being tested, so a tilt of the spins away from that direction has no exchange field. Symmetry lets the spins cant when they lie along some of these directions. The projected form leaves out the energy of that canting, which can exceed the whole anisotropy, and reverse its sign.", "The finest k-mesh has 2,048 points. The directions' energies are summed on it by tetrahedra, which have no smearing but converge more slowly with the k-mesh. The density, the spin and orbital moments and the elements' shares have a Gaussian smearing of 0.1 eV. The PAW data and the cutoff, of 561 eV, are the defaults of the DFT code."]}, "run_times": {"this_property": ["r²SCAN single point (12 atoms, 256 k-points, spin-polarised): 57 s on 4 vCPUs (Intel Xeon).", "NumPy and SciPy, dipolar sum over the spin density: 8 s on 4 vCPUs (Intel Xeon).", "r²SCAN single point with force-theorem magnetic anisotropy, continued from the converged state (12 atoms, 256 k-points, 2,048-point k-mesh for the non-self-consistent bands, spin-polarised): 9.4 min on 4 vCPUs (Intel Xeon).", "Together these used 42 vCPU-minutes."]}}